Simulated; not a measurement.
{"material": "amorphous Zn₄₆Sn₂₆Ga₁₇In₁₁ oxide", "family": "amorphous oxide semiconductors", "design": {"base": "Zn", "second": "In", "second_percent": 11, "third": "Sn", "third_percent": 26, "fourth": "Ga", "fourth_percent": 17}, "nominal_atomic_percent": {"Ga": 7.08, "In": 4.58, "O": 58.33, "Sn": 10.83, "Zn": 19.17}, "method": "The learned potential PET-MAD-S 1.6 cooled 6 melts of about 102 atoms (starting temperature 3400 to 4000 K) at 75 to 88 K/ps, with its pressure corrected to DFT's, to 45% of their starting temperature, and then to 300 K in a few ps. r²SCAN+rVV10 then relaxed each glass's atoms and volume at 0 K. Springs kept the hot anions from pairing. So fast a quench leaves more disorder than a real glass has, and the composition may really crystallise or unmix. VASP then calculated the cells in r²SCAN+rVV10 at one k-point, without spin. A cell counts as relaxed if no force is over 0.15 eV/Å. A learned potential proposes how the ions follow a strain or a field, and directions in which it slides are pinned. That can leave one cell's modulus a fifth too high. The moduli are Voigt's averages, an upper bound. Neighbours are counted within 1.32 times the cation's usual distance to its three nearest anions, and their means are over the cations. The mean bond length averages each kind of bond's median. The formation energy is from the elements' crystals and molecules, whose runs had their own cutoff and k-meshes, with no correction. The electrons' responses are plain r²SCAN's. ε∞ is from our DFT code, by perturbation theory on a 3×3×3 mesh, with the cells as VASP had relaxed them. The ions' part of κ is VASP's, with Born charges from a finite field at one k-point. The spectrum is VASP's, of independent electrons on a 3×3×3 mesh, with the empty bands raised by HSE06's shift. Tauc's line is fitted where α is 30,000 to 200,000 per cm, and no gap is given where it ends well below the cells' lowest transitions. The index is at 633 nm, from our DFT code's ε∞, with that spectrum's dispersion.", "check_against_measurements": {"summary": "Against measurements on dense films and bulk glasses of oxides and oxynitrides, this method's mean error, and its root-mean-square error in a change, were: density 1% low and 5% (45 cases); Young's modulus 18% low and 21% (29 cases); index 1% high and 3% (34 cases); dielectric constant κ 3% low and 37% (76 cases); Tauc gap 13% low and 23% (31 cases, and 1 with no value). Over amorphous materials of all sorts, they were 1% high and 2% for 50 bond lengths, and 1% high and 13% for 53 coordination numbers. No formation energy or thermal conductivity was compared. Those cases had ε∞ from VASP's finite field at one k-point, so the index and κ with our DFT code's ε∞ haven't been compared with measurements.", "properties": {"density": {"bar": "met", "least_change_taken_as_resolved": "12%"}, "Young's modulus": {"bar": "missed, with an error in a change of 21% (23% among films), against a bar of 11% and 64% for predicting no change", "least_change_taken_as_resolved": "26%"}, "refractive index": {"bar": "missed, with an error in a change of 4.1% among films, against a bar of 3.5% and 19% for predicting no change", "least_change_taken_as_resolved": "7%"}, "dielectric constant κ": {"bar": "missed, with an error in a change of 37% (45% among films), against a bar of 15% and 90% for predicting no change", "least_change_taken_as_resolved": "57%"}, "mean bond length": {"bar": "missed, with an error in a change of 2.7% among films, against a bar of 2% and 22% for predicting no change", "least_change_taken_as_resolved": "4%"}, "mean coordination number": {"bar": "missed, with an error in a change of 13% (15% among films), against a bar of 10% and 69% for predicting no change", "least_change_taken_as_resolved": "17%"}}}, "density_g_per_cm3": {"mean": 6.028, "standard_error": 0.033, "cells": 6}, "youngs_modulus_gpa": {"mean": 108.832, "standard_error": 3.863, "cells": 6}, "refractive_index": {"mean": 2.089, "standard_error": 0.01, "cells": 4}, "static_dielectric_constant": {"mean": 13.937, "standard_error": 0.59, "cells": 4}, "mean_coordination": {"mean": 4.867, "standard_error": 0.03, "cells": 6}, "mean_bond_length_angstrom": {"mean": 2.02, "standard_error": 0.003, "cells": 6}, "formation_energy_ev_per_atom": {"mean": -1.73, "standard_error": 0.005, "cells": 6}, "reuss_lower_bound_on_youngs_modulus_gpa": 99.58, "neighbours": {"Ga": {"O": {"number": 4.432, "median_distance_angstrom": 1.883}}, "In": {"O": {"number": 5.607, "median_distance_angstrom": 2.157}}, "O": {"Ga": {"number": 0.546, "median_distance_angstrom": 1.883}, "In": {"number": 0.44, "median_distance_angstrom": 2.157}, "Sn": {"number": 1.064, "median_distance_angstrom": 2.062}, "Zn": {"number": 1.426, "median_distance_angstrom": 1.998}}, "Sn": {"O": {"number": 5.758, "median_distance_angstrom": 2.062}}, "Zn": {"O": {"number": 4.35, "median_distance_angstrom": 1.998}}}, "notes_on_the_results": {"remarks": ["HSE06's highest filled and lowest empty levels at Γ, which may be a defect's, lie 2.48, 2.58, 2.67, 2.42 eV apart in the cells. It puts the six levels on each side of the gap 1.22 eV further apart, on average, than r²SCAN does.", "No Tauc gap is given, since the fitted line ends below the cells' lowest transitions.", "The cells' own indices are 2.084, 2.070, 2.085, 2.117, and those cells' mean density is 6.055 g/cm³."]}, "run_times": ["r²SCAN response to a field in our DFT code, 4 runs (101 to 103 atoms): 28 to 32 s each on one H100."]}